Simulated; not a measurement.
{"formula": "Ag7Te5", "space_group": "C2/m", "property": "plasma frequency and Fermi velocity", "method": {"name": "r²SCAN+rVV10", "program": "The DFT code and BoltzTraP2 26.3.1", "known_error": "In our tests on 28 metals, its plasma frequencies missed the measured ones by 13% in the median and were mostly too high, most of all in the magnets Fe and FeSn, at 1.7 and 2.6 times the measured."}, "notes": ["BoltzTraP2 interpolated the bands from 1557 irreducible k-points. The sums over the Fermi surface are at 300 K, without spin–orbit coupling. The plasma frequency is Drude's, unscreened. All electrons are taken to have one mean free path λ, which isn't calculated. Correlations that make electrons heavier are left out."], "values": {"plasma_frequency_eV": 2.83, "rms_fermi_velocity_1e5_m_per_s": 4.22, "resistivity_times_mean_free_path_1e-16_ohm_m2": 29.6, "lowest_plasma_frequency_eV": 1.77, "highest_plasma_frequency_eV": 3.93, "resistivity_times_mean_free_path_along_best_axis_1e-16_ohm_m2": 17.7, "resistivity_times_mean_free_path_along_worst_axis_1e-16_ohm_m2": 52.5}, "structure": {"cell": {"a": 13.658, "b": 4.044, "c": 10.918, "beta": 100.71}, "sites": [["Ag", "2a", 0, 0, 0], ["Ag", "4i", 0.1474, 0, 0.575], ["Ag", "4i", 0.2444, 0, 0.8336], ["Ag", "4i", 0.4493, 0, 0.7476], ["Te", "2d", 0, 0.5, 0.5], ["Te", "4i", 0.2034, 0, 0.3264], ["Te", "4i", 0.3792, 0, 0.0753]], "relaxed_in": "r²SCAN+rVV10", "starting_structure": "a calculated one from the Alexandria database"}, "ground_state": {"method": "r²SCAN+rVV10", "program": "dft", "energy_above_hull_meV_per_atom": 85, "magnetic_order": "none"}, "notes_on_the_results": {"notes": ["The plasma frequency is 3.93 eV along b, 2.36 along [10−1] and 1.77 at 14° from [101], with a root mean square of 2.83. On their own k-mesh, these sums have 0.43 states per eV and atom at the Fermi level.", "The resistivity times λ is 17.7 × 10⁻¹⁶ Ω m² along b, 39.1 at 10° from [10−1] and 52.5 at 23° from [101], with a harmonic mean of 29.6."]}, "run_times": {"this_property": ["r²SCAN+rVV10 single point with band energies, 8 runs (12 atoms, 160 k-points): from 14 s (bands at 69 k-points) to 70 s (bands at 779 k-points) on 16 vCPUs, summing to 6.2 min.", "BoltzTraP2, band interpolation and Boltzmann transport, 4 runs (12 atoms, 6 bands): from 4 s (69 irreducible k-points) to 17 s (1,557 irreducible k-points) on 4 vCPUs (AMD EPYC), summing to 30 s.", "Together these used 1.7 vCPU-hours."]}}